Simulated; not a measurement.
{"material": "amorphous SiO₂/largely crystalline HfO₂ with an oxide layer of Pa, at 3.6×10¹⁴ cations/cm²", "family": "thinner and thicker dipole layers between amorphous silica and largely crystalline hafnia", "design": {"dopant": "Pa", "codopant": null, "share": 50, "cations": 4}, "added_cations_1e14_per_cm2": {"Pa": 3.63}, "method": "Learned potentials made this structure. NEP89 quenched the two films, and PET-MAD relaxed them, and then, with every mass set to 25 u, melted the middle of the stack at 5000 K, held it at 3200 K for 4.5 ps, cooled it to 1400 K in 9 ps and then to 100 K, and relaxed it. r²SCAN at 500 eV (PAW, Γ point, dipole correction) then relaxed it for up to 12 steps, towards 0.12 eV/Å. Atoms tagged 0 stayed where the potentials put them, and those tagged 2 moved as one body. The undoped stacks' and crystalline oxides' values were calculated beforehand in the DFT code, with the same PAW files. A threshold shift is the vacuum step of a blank, which is the same stack with a layer of HfO₂, less this stack's. The blank's layer has as many cations as this one. What HSE06 adds to the blank is taken from a blank with eight. No cell was tested for whether bonds still join the silica to the hafnia.", "check_against_measurements": "At this dose the method failed its check. With La, Al and Y, mean shifts from the blank were 0.165 V off, where predicting no shift gives 0.166, though the three came out in the measured order. From the stack with no layer, which wasn't the check's zero, they were 0.05 V off. The measured values were interpolated or scaled from other doses, and the other elements and quantities are unchecked at this one. No measured shift was compared for Pa.", "limits": "There is no silicon channel, gate metal or fixed charge, and the layer was put at the interface by hand. The potentials have no explicit long-range electrostatics. PET-MAD's energies favour large dipoles more than r²SCAN's do, so it probably exaggerates differences between layers. The slab's free faces can set its gap. The melt's height is fixed by an assumed volume for each oxide, which the added thickness mostly repeats.", "note": "This is one small glass. Its step scatters from glass to glass by 0.6 to 1.2 V, depending on the layer, so only the mean of many is a prediction. A state's shares are as the DFT code divides it among the atoms, and another division would give other shares.", "zero_of_the_shifts": "The blank only adds HfO₂ to HfO₂, which should shift nothing, yet its vacuum step lies 0.21 ± 0.05 V from that of the stack with no layer, for an unknown cause. So the zero of these shifts is unsure by about that much, and those from the blank were mostly more negative than the measured ones.", "threshold_shift_of_all_cells_V": {"mean": -0.233, "standard_error": 0.067, "cells": 126, "mean_from_the_stack_with_no_layer": -0.027}, "r2SCAN": {"vacuum_step_hafnia_less_silica_eV": -1.577, "slab_gap_eV": 3.173, "highest_filled_state_shares": {"O": 0.88, "Si": 0.01, "Hf": 0.01, "Pa": 0.1}, "lowest_empty_state_shares": {"O": 0.11, "Si": 0.0, "Hf": 0.01, "Pa": 0.89}, "threshold_shift_V": 0.203, "largest_force_left_eV_per_angstrom": 0.086, "dopants": {"Pa": {"effective_coordination_number": 5.02, "oxygen_bond_angstrom": 2.147, "share_of_its_oxygens_on_Si": 0.6, "share_of_its_oxygens_on_Hf": 0.4}}, "Si_O_Si_bridges": 41, "oxygens_on_one_Si": 14, "O_O_bonds": 0}, "structure_from_the_learned_potentials": {"cell_angstrom": [10.5, 10.5, 28.0], "elements": "O O O O Si O Si O O O O O Si O O Si Si Si O Si Si O O O Si O Si O O Si O O O Si O O O O O Si Si O O Si O O O O O Si Si O O O O O O Si Si O Si O O O Si Si O O Si O O Si O Hf Hf O O O O O O O O O O O O Hf O O Hf Hf O O O Hf Hf O O Hf O Hf Hf O Hf Hf Hf Hf O O Hf O Hf O O O O O O O O O O Hf O O O O Hf Hf Hf Hf O O O O Hf O Hf O O Hf O O Pa O O O O O O O Pa O Pa Pa O O", "tags": "01001111001000010100011011110001001000001110110010001011111100011010110121211222221112211222122211121112112111222212111121112122211212222221211111111111111111", "positions_angstrom": [[7.958, 3.794, 7.598], [6.182, 8.57, 9.966], [5.118, 6.359, 5.298], [9.864, 5.05, 6.047], [2.875, 9.703, 9.55], [0.957, 2.852, 9.816], [3.644, 5.286, 10.342], [7.791, 10.288, 12.915], [9.252, 0.925, 7.75], [0.346, 1.408, 5.616], [4.053, 4.37, 11.603], [6.62, 9.999, 7.612], [1.799, 3.466, 8.56], [5.679, 4.941, 7.387], [5.818, 0.955, 5.439], [1.431, 7.516, 11.141], [1.825, 1.175, 6.294], [6.338, 7.075, 10.566], [1.164, 7.209, 6.505], [4.845, 2.131, 5.99], [5.746, 4.946, 5.754], [7.423, 2.279, 11.957], [9.408, 1.117, 14.536], [1.703, 10.051, 6.3], [1.06, 1.339, 10.45], [5.721, 0.577, 11.349], [5.403, 3.866, 14.387], [5.013, 6.2, 10.072], [5.318, 7.782, 7.628], [0.31, 5.913, 7.079], [3.46, 8.271, 5.953], [2.334, 6.208, 10.73], [8.858, 8.914, 8.778], [5.643, 9.071, 8.561], [2.431, 8.785, 10.846], [2.117, 8.838, 8.378], [7.311, 4.863, 5.289], [4.976, 3.59, 5.238], [1.847, 2.175, 7.582], [2.095, 8.552, 6.78], [9.224, 7.425, 9.357], [1.075, 7.439, 15.209], [8.058, 0.414, 10.216], [9.296, 1.217, 6.12], [6.296, 7.243, 12.174], [3.193, 4.153, 9.199], [4.357, 10.012, 8.879], [9.771, 6.56, 8.104], [7.879, 6.718, 10.028], [6.4, 3.652, 8.071], [5.002, 7.804, 6.028], [8.697, 2.614, 5.544], [10.492, 7.537, 10.378], [8.28, 0.032, 5.57], [0.074, 0.229, 9.794], [9.578, 9.026, 14.236], [4.023, 6.749, 13.604], [9.135, 10.498, 9.097], [7.339, 0.674, 11.653], [0.967, 7.455, 12.732], [6.719, 10.214, 5.975], [3.318, 1.574, 5.716], [5.481, 2.404, 7.5], [1.55, 0.938, 15.239], [8.501, 10.282, 14.402], [8.514, 4.124, 6.102], [2.522, 0.73, 10.008], [6.064, 8.851, 5.35], [5.662, 6.649, 13.552], [6.259, 3.551, 9.658], [1.253, 4.799, 7.811], [10.44, 7.685, 14.06], [6.416, 2.38, 20.938], [9.09, 9.393, 18.638], [7.881, 2.378, 22.331], [1.907, 2.408, 17.341], [10.274, 4.151, 19.12], [1.163, 5.881, 20.942], [1.163, 9.385, 20.938], [1.166, 2.384, 20.948], [9.139, 9.394, 20.741], [3.927, 7.634, 22.697], [10.295, 0.77, 18.894], [2.594, 0.512, 18.78], [5.085, 7.592, 19.054], [6.733, 4.126, 22.76], [3.89, 9.395, 20.742], [1.282, 0.421, 17.189], [5.086, 0.566, 19.053], [3.925, 4.132, 22.708], [5.303, 7.629, 21.232], [7.886, 5.877, 22.33], [10.203, 5.948, 17.146], [1.488, 7.633, 22.75], [9.141, 2.381, 20.749], [5.297, 0.631, 21.23], [6.249, 4.015, 17.497], [7.64, 5.651, 16.888], [6.265, 7.269, 14.926], [0.047, 0.634, 21.233], [2.525, 7.6, 18.86], [6.213, 7.466, 16.931], [3.811, 9.306, 18.598], [6.738, 7.628, 22.756], [3.68, 5.901, 18.641], [6.291, 0.64, 17.242], [7.886, 9.382, 22.327], [3.55, 2.355, 18.642], [7.409, 2.337, 17.308], [7.46, 10.258, 15.669], [2.635, 5.881, 22.327], [6.413, 9.38, 20.942], [2.634, 2.382, 22.336], [9.173, 4.132, 22.704], [2.541, 4.211, 18.908], [1.482, 0.631, 22.76], [0.852, 1.389, 12.027], [5.008, 4.088, 19.116], [10.368, 9.344, 17.104], [9.762, 3.158, 16.846], [9.172, 0.63, 22.706], [2.334, 5.893, 16.964], [7.739, 4.206, 18.926], [8.86, 5.947, 18.63], [6.73, 0.631, 22.756], [9.411, 3.677, 13.647], [3.924, 0.634, 22.704], [1.485, 4.135, 22.762], [0.05, 7.634, 21.229], [8.924, 2.449, 18.593], [1.136, 7.632, 17.322], [0.049, 4.13, 21.236], [10.28, 7.612, 19.1], [9.14, 5.883, 20.745], [9.178, 7.635, 22.698], [3.893, 5.878, 20.744], [2.634, 9.385, 22.326], [3.89, 2.386, 20.75], [5.298, 4.127, 21.236], [4.914, 2.294, 17.143], [6.414, 5.876, 20.945], [1.049, 4.232, 17.466], [5.094, 5.825, 17.163], [6.029, 5.044, 13.41], [2.418, 5.514, 14.317], [7.738, 0.326, 18.599], [6.638, 3.757, 15.424], [9.417, 6.423, 14.152], [5.269, 9.282, 17.081], [7.83, 7.81, 18.191], [5.06, 2.547, 13.533], [2.439, 9.255, 17.004], [8.87, 4.684, 15.246], [4.02, 4.346, 15.089], [0.617, 2.273, 13.986], [5.376, 2.688, 11.425], [0.86, 4.359, 15.369], [1.894, 3.914, 13.156]]}, "structure_after_r2SCAN": {"cell_angstrom": [10.5, 10.5, 28.0], "elements": "O O O O Si O Si O O O O O Si O O Si Si Si O Si Si O O O Si O Si O O Si O O O Si O O O O O Si Si O O Si O O O O O Si Si O O O O O O Si Si O Si O O O Si Si O O Si O O Si O Hf Hf O O O O O O O O O O O O Hf O O Hf Hf O O O Hf Hf O O Hf O Hf Hf O Hf Hf Hf Hf O O Hf O Hf O O O O O O O O O O Hf O O O O Hf Hf Hf Hf O O O O Hf O Hf O O Hf O O Pa O O O O O O O Pa O Pa Pa O O", "tags": "01001111001000010100011011110001001000001110110010001011111100011010110121211222221112211222122211121112112111222212111121112122211212222221211111111111111111", "positions_angstrom": [[7.958, 3.794, 7.598], [6.202, 8.564, 9.958], [5.118, 6.359, 5.298], [9.864, 5.05, 6.047], [2.89, 9.697, 9.536], [0.971, 2.849, 9.821], [3.744, 5.242, 10.258], [8.023, 10.247, 12.836], [9.252, 0.925, 7.75], [0.346, 1.408, 5.616], [4.175, 4.315, 11.509], [6.62, 9.999, 7.612], [1.799, 3.466, 8.56], [5.679, 4.941, 7.387], [5.818, 0.955, 5.439], [1.529, 7.458, 11.053], [1.825, 1.175, 6.294], [6.406, 7.062, 10.522], [1.164, 7.209, 6.505], [4.845, 2.131, 5.99], [5.746, 4.946, 5.754], [7.505, 2.267, 11.893], [9.777, 0.92, 14.442], [1.703, 10.051, 6.3], [1.094, 1.314, 10.392], [5.839, 0.535, 11.379], [5.679, 3.792, 14.328], [5.096, 6.178, 10.02], [5.318, 7.782, 7.628], [0.31, 5.913, 7.079], [3.46, 8.271, 5.953], [2.437, 6.172, 10.614], [8.858, 8.914, 8.778], [5.643, 9.071, 8.561], [2.498, 8.761, 10.828], [2.117, 8.838, 8.378], [7.311, 4.863, 5.289], [4.976, 3.59, 5.238], [1.847, 2.175, 7.582], [2.095, 8.552, 6.78], [9.267, 7.436, 9.351], [1.368, 7.3, 15.106], [8.127, 0.432, 10.181], [9.296, 1.217, 6.12], [6.425, 7.203, 12.13], [3.234, 4.116, 9.139], [4.357, 10.012, 8.879], [9.771, 6.56, 8.104], [7.937, 6.712, 10.001], [6.4, 3.652, 8.071], [5.002, 7.804, 6.028], [8.697, 2.614, 5.544], [10.565, 7.534, 10.349], [8.28, 0.032, 5.57], [0.137, 0.195, 9.731], [9.806, 8.843, 14.082], [4.236, 6.658, 13.604], [9.178, 10.484, 9.068], [7.458, 0.653, 11.633], [1.164, 7.29, 12.648], [6.719, 10.214, 5.975], [3.318, 1.574, 5.716], [5.481, 2.404, 7.5], [1.889, 0.735, 15.15], [8.803, 10.148, 14.278], [8.514, 4.124, 6.102], [2.561, 0.73, 9.976], [6.064, 8.851, 5.35], [5.873, 6.544, 13.5], [6.282, 3.554, 9.661], [1.253, 4.799, 7.811], [10.696, 7.523, 13.985], [6.864, 2.18, 20.804], [9.503, 9.212, 18.52], [8.329, 2.178, 22.197], [2.34, 2.21, 17.226], [10.701, 3.947, 18.997], [1.611, 5.681, 20.808], [1.612, 9.185, 20.804], [1.614, 2.184, 20.814], [9.587, 9.194, 20.606], [4.376, 7.434, 22.563], [10.73, 0.571, 18.773], [3.024, 0.313, 18.654], [5.523, 7.396, 18.908], [7.182, 3.926, 22.626], [4.339, 9.195, 20.608], [1.686, 0.219, 17.079], [5.517, 0.392, 18.924], [4.374, 3.932, 22.574], [5.752, 7.429, 21.098], [8.334, 5.678, 22.196], [10.575, 5.719, 17.018], [1.937, 7.433, 22.616], [9.59, 2.182, 20.615], [5.746, 0.431, 21.096], [6.644, 3.827, 17.404], [8.014, 5.479, 16.818], [6.558, 7.096, 14.86], [0.496, 0.434, 21.099], [2.95, 7.402, 18.738], [6.601, 7.28, 16.877], [4.222, 9.119, 18.468], [7.187, 7.429, 22.622], [4.077, 5.706, 18.52], [6.689, 0.474, 17.116], [8.334, 9.182, 22.193], [3.972, 2.156, 18.52], [7.814, 2.174, 17.142], [7.799, 10.09, 15.558], [3.084, 5.681, 22.193], [6.861, 9.18, 20.808], [3.082, 2.182, 22.202], [9.621, 3.933, 22.57], [2.955, 4.025, 18.785], [1.93, 0.431, 22.625], [0.93, 1.313, 11.977], [5.419, 3.877, 19.0], [10.76, 9.153, 16.974], [10.18, 2.935, 16.742], [9.621, 0.43, 22.571], [2.697, 5.708, 16.812], [8.163, 3.998, 18.816], [9.275, 5.754, 18.524], [7.178, 0.431, 22.622], [9.712, 3.458, 13.667], [4.372, 0.434, 22.57], [1.933, 3.935, 22.628], [0.499, 7.434, 21.094], [9.316, 2.236, 18.463], [1.528, 7.448, 17.214], [0.498, 3.93, 21.102], [10.714, 7.415, 18.96], [9.588, 5.684, 20.61], [9.626, 7.435, 22.564], [4.341, 5.678, 20.61], [3.083, 9.185, 22.192], [4.339, 2.186, 20.616], [5.746, 3.927, 21.101], [5.314, 2.119, 17.003], [6.863, 5.677, 20.811], [1.462, 4.014, 17.364], [5.492, 5.623, 17.07], [6.208, 4.94, 13.274], [2.682, 5.379, 14.265], [8.183, 0.17, 18.444], [6.96, 3.687, 15.301], [9.718, 6.236, 14.14], [5.673, 9.107, 16.976], [8.259, 7.633, 18.08], [5.291, 2.472, 13.503], [2.835, 9.05, 16.886], [9.224, 4.499, 15.237], [4.316, 4.296, 15.037], [0.966, 2.11, 13.939], [5.471, 2.627, 11.402], [1.196, 4.147, 15.263], [2.239, 3.73, 13.118]]}, "run_times": ["melt and quench of 2 cells with the learned potential PET-MAD, 64 runs (158 atoms): 2,570 to 5,644 s each on 4 vCPUs (AMD EPYC, Intel Xeon).", "r²SCAN relaxation, 128 runs (158 atoms): 248 to 4,506 s each on 16 vCPUs (AMD EPYC, Intel Xeon).", "HSE06 single point, 4 runs (158 atoms): 393 to 903 s each on 16 vCPUs (AMD EPYC, Intel Xeon)."]}